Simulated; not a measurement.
{"film": "amorphous InGaZnO₄ of low density (5.53 g/cm³)", "defect": "an oxygen vacancy", "method": "Plane-wave PAW DFT in VASP 6.6.1, with the potentials In_d, Ga_d_GW, Zn, O and H, at 450 eV, in a periodic amorphous cell of about 72 metal atoms, made self-consistent at the one k-point (¼, ¼, ¼). Each run begins with a rough one in PBEsol, which in a charged cell gives a BRMIX warning, as it starts from neutral atoms. Every run is a single point at a structure that r²SCAN relaxed in our DFT code, in a cell that a learned potential had quenched. A defect's structure is a minimum from a search about one site. It needn't be the lowest there, nor its charge the stable one. The cell has one defect for about 100 O, and a uniform background cancels any charge. Its O are matched to the perfect film's by the least movement, which also names any vacant site, and a distance from the defect is from the nearest of that site and its H. r²SCAN and LAK are meta-GGAs, and HSE06 is a screened hybrid. A quadrupole coupling, as NMR sees it, is C_Q = eQV_zz/h, where V_zz is the largest principal value in size of the electric field gradient at the nucleus, with the atoms at rest and no spin. η is that tensor's asymmetry, from 0 to 1, and near 1 the sign of C_Q means little. Q is 2.85783 for ²H, −25.58 for ¹⁷O, 772 for ¹¹⁵In, 107 for ⁷¹Ga and 122 for ⁶⁷Zn, in mb (Pyykkö, Mol. Phys. 116, 1328, 2018), the last good to 8%. The cores are frozen, so their polarisation is left out. The atoms described are any H, any hydroxyl's O, the nearest metal to any H on metal and, where electrons are trapped, the nearby metal or pair of metals whose spheres gain most s electrons in r²SCAN. Beside an H, those must also match the metals that hold the electrons in our DFT code. If that leaves no O or no metal, the most changed one is added, which is that within 4 Å whose 1s level the defect moves most, up or down. In, Ga and Zn count as bonded to O within 2.65, 2.35 and 2.5 Å, and to H within 2.45, 2.2 and 2.25, and H to O within 1.3.", "film's_making": "The film is modelled by 8 cubic, periodic and stoichiometric cells of 168 atoms, with no surface and no hydrogen of their own. A learned potential cooled each from a melt, at 10 K/ps from 1,900 to 700 K, in a swollen box that it then released, which left it less dense, with wider voids. r²SCAN relaxed the cells to zero pressure, though a cube keeps a shear stress of about 1 GPa, and aged them: it put a vacancy (neutral, and +2) or a proton at each O, or a hydride beside each metal atom, relaxed, undid that and relaxed again, and kept any form that was over 0.04 eV lower with no O–O or metal–metal bond. A wider search can still find lower ones. A sputtered or ALD film isn't made so, and its structure may differ.", "known_errors": "Against PySCF's r²SCAN with all electrons in 11 small molecules, the gradients at In, Ga and Zn were on average 10 to 12% too small with the usual potentials, and 2 to 4% with semicore ones, which free the next s and p shells. With either they were about 4% too small at O, and 3% too large at H. In four cells of amorphous InGaZnO₄, semicore potentials raised In's by 10%, Ga's by 9% and Zn's by 4%. No value here is corrected for that. In five defects' cells with the usual potentials, a cutoff of 600 eV or four k-points moved an element's in r²SCAN by under 1% on average. No larger cell was tried, and no second code has repeated a film.", "lab_check": "Against seven measured couplings of Zn, Ga and O in crystalline oxides and hydroxides, r²SCAN's median miss was 20%, which misses our bar of 15%, LAK's 20% and HSE06's 18%. r²SCAN's were 20 to 26% too small at three Ga, 43% at the one Zn, and up to 17% too large at three O. With semicore potentials, which we tried afterwards, its median miss was 18%. We found none at In or H, or in a film.", "series": "Quadrupole couplings: oxygen vacancies in amorphous InGaZnO₄ of low density (5.53 g/cm³)", "cell": {"name": "cell 2, site 166", "atoms_with_no_defect": "In24 Ga24 Zn24 O96", "side_Å": 12.94, "film's_density_g/cm³": 5.53}, "charge": "+2", "metals_about_the_vacant_site_in_the_perfect_film": "In3Ga", "atoms_within_4_Å_of_the_defect_or_described_below,_by_their_numbers_in_this_cell,_xyz_in_Å": "the vacant site: 0.00 0.00 0.00; O 104: 0.75 -1.38 0.14; In 2: -1.06 -0.79 1.10; O 119: -2.04 0.31 -0.56; Ga 43: -1.17 -0.10 -2.18; In 0: 0.27 2.22 1.09; O 143: -0.49 0.77 2.32; In 13: 2.53 -0.40 -0.27; O 89: 2.11 1.60 0.09; O 126: 0.23 1.05 -2.68; Zn 65: 0.77 -2.52 -1.45; O 121: -0.89 -1.89 -2.35; O 109: -0.21 3.05 -0.75; O 165: -2.43 -2.18 0.33; O 83: 2.24 -1.23 -2.20; O 91: -0.65 -2.41 2.54; In 18: 1.57 2.83 -1.76; In 20: -3.69 -1.13 -0.91", "about_this_form": ["The film doesn't go back once this defect is undone, so its changes include a lasting rearrangement."], "nuclei": [{"nucleus": "¹⁷O of atom 89", "is": "the most changed O within 4 Å", "neighbours_(and_how_many_O_each_metal_has)": "In at 2.08 Å (4 O), In at 2.18 Å (5 O), In at 2.28 Å (6 O), In at 2.33 Å (5 O)", "from_the_defect_Å": 2.65, "in_the_perfect_film": "In at 2.09 Å (5 O), In at 2.21 Å (6 O), In at 2.22 Å (6 O), In at 2.45 Å (6 O)", "moved_from_there_Å": 0.13, "in_the_perfect_film_in_r²SCAN": {"C_Q_MHz": -2.95, "η": 0.53}, "C_Q_MHz": {"r²SCAN": -2.74, "LAK": -2.56, "HSE06": -2.89}, "η": {"r²SCAN": 0.6, "LAK": 0.58, "HSE06": 0.59}}, {"nucleus": "¹¹⁵In of atom 20", "is": "the most changed metal within 4 Å", "neighbours": "O at 2.06, 2.13, 2.14, 2.19 and 2.22 Å; nearest metal Ga at 3.00 Å", "from_the_defect_Å": 3.96, "in_the_perfect_film": "O at 2.11, 2.16, 2.16, 2.19, 2.24 and 2.30 Å; nearest metal Zn at 3.13 Å", "moved_from_there_Å": 0.1, "in_the_perfect_film_in_r²SCAN": {"C_Q_MHz": -126, "η": 0.67}, "C_Q_MHz": {"r²SCAN": -232, "LAK": -231, "HSE06": -245}, "η": {"r²SCAN": 0.48, "LAK": 0.46, "HSE06": 0.48}}], "other_atoms_within_4_Å": {"columns": "the atom (and its neighbours), its distance from the defect in Å, C_Q in MHz in the perfect film in r²SCAN, the same here in r²SCAN, LAK and HSE06, and η here in r²SCAN", "rows": ["O 104 (In2Zn, was InGaZn) 1.57 5.35 5.08 4.78 5.29 0.35", "In 2 (6 O, was 5 O) 1.72 -209 -226 -225 -237 0.38", "O 119 (In2Ga, was In3Zn) 2.13 -1.70 2.16 2.12 2.20 0.21", "Ga 43 (4 O) 2.48 -12.0 19.9 19.7 20.6 0.72", "In 0 (5 O, was 6 O) 2.49 -188 -252 -248 -266 0.51", "O 143 (In3Zn) 2.49 2.55 3.46 3.06 3.76 0.64", "In 13 (4 O, was 5 O) 2.57 -205 228 224 241 0.23", "O 126 (In2Ga2) 2.89 3.57 3.35 3.22 3.47 0.28", "Zn 65 (4 O) 3.00 -26.2 -19.0 -19.2 -19.9 0.82", "O 121 (InGaZn) 3.14 4.94 -5.01 -4.77 -5.17 0.56", "O 109 (In2Zn) 3.15 3.90 3.69 3.36 3.94 0.37", "O 165 (In3) 3.28 5.08 4.92 4.49 5.21 0.91", "O 83 (In2Zn2) 3.37 2.84 2.31 2.22 -2.42 0.95", "O 91 (In2GaZn) 3.56 -1.98 1.89 1.80 1.95 0.57", "In 18 (6 O) 3.68 232 275 271 290 0.84"]}, "run_times": ["r²SCAN ground state, with core levels and field gradients, in VASP, 2 runs (167 to 168 atoms): 693 to 1,280 s each on 16 vCPUs (AMD EPYC, Intel Xeon).", "LAK ground state, with core levels and field gradients, in VASP (167 atoms): 768 s on 16 vCPUs (Intel Xeon).", "HSE06 ground state, with core levels and field gradients, in VASP (167 atoms): 4,264 s on 16 vCPUs (AMD EPYC)."]}